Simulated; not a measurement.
{"formula": "Th3NpN6", "space_group": "R-3", "property": "relaxed structure and formation energy", "method": {"name": "r²SCAN", "program": "dft", "known_error": "On compounds of Pa to Cm in our tests, with or without rVV10, it missed over 50 measured formation enthalpies by 0.07 to 0.08 eV per atom and 147 volumes by 2.2% on average."}, "notes": ["A learned potential took the relaxation's first steps, and DFT finished it. No distortion of lower symmetry was looked for, except any that an order of spins or orbitals brings, so the crystal may be unstable against one.", "The values with spin–orbit coupling rest on a further run, with no atom moved and the spins started along c. All the others leave it out. With Pa to Cm we haven't tested the coupling's effect on the formation energy against measurement, and it can differ much between functionals and between programs.", "The hull is built from a list of measured and predicted phases of these elements, in the same method. Most of those were relaxed by a learned potential and then loosely by DFT, which in a few left the potential's cell as it was.", "In our tests the cohesive energies of Th to Cm missed by up to 1 eV per atom.", "A label such as Np1 counts that element's sites, in the structure's order.", "The formation energy is relative to fcc Th, α-Np and N₂ molecules.", "Our list of phases has no other structure of this formula, so none was compared.", "A partly filled 5f shell has several states in r²SCAN, and a calculation can end in one that is up to 0.1 eV per atom above the lowest, with another gap and another ranking of the magnetic orders.", "The moments on neptunium are the spins alone, without the orbital moment, which opposes the spin and is usually as large or larger. The real moments on neptunium, and their order, may be quite different, or they may vanish.", "Thorium and neptunium have no stable isotopes, so this crystal is radioactive.", "With spin–orbit coupling a gap in r²SCAN is usually too narrow, so it needn't be nearer the real one than the gap without.", "r²SCAN can choose the wrong magnetic order, or give one to a crystal that really has none."], "caution": "Some of these results are doubtful; see the notes after them.", "structure": {"cell": {"a": 10.056, "c": 11.686}, "sites": [["Th", "18f", 0.0377, 0.2661, 0.2103], ["Np", "3a", 0, 0, 0], ["Np", "3b", 0, 0, 0.5], ["N", "18f", 0.026, 0.179, 0.8813], ["N", "18f", 0.0332, 0.2062, 0.4092]], "relaxed_in": "r²SCAN", "before_relaxation": {"source": "a calculated one from the Alexandria database", "space_group": "R-3", "cell": {"a": 10.071, "c": 11.714}, "sites": [["Th", "18f", 0.0378, 0.2661, 0.2103], ["Np", "3a", 0, 0, 0], ["Np", "3b", 0, 0, 0.5], ["N", "18f", 0.026, 0.179, 0.881], ["N", "18f", 0.0339, 0.2069, 0.4094]]}}, "values": {"formation_energy_eV_per_atom": -1.753, "energy_above_hull_meV_per_atom": 0, "cohesive_energy_eV_per_atom": 6.84, "band_gap_eV": 1.83, "gap_is_direct": false, "least_direct_gap_eV": 1.87, "density_g_per_cm3": 9.9, "volume_Å3_per_atom": 17.06, "magnetic_order": "ferrimagnetic", "kind_of_order_is_decided_in_this_method": false, "net_moment_μB_per_formula_unit": 0.0, "formation_energy_with_spin_orbit_eV_per_atom": -1.78, "band_gap_with_spin_orbit_eV": 1.57, "dimensions_of_bonding": 3, "is_polar": false, "nearest_neighbours_Å": {"Np–N": 2.18, "Th–N": 2.4}, "neighbours": {"Th": "6 N at 2.40 to 2.54 Å, 2 Np at 3.51 and 3.65 Å and 4 Th (1 at 3.65, 1 at 3.70 and 2 at 3.76 Å)", "Np1": "6 N at 2.18 Å and 6 Th at 3.51 Å [NpN₆ octahedron, angles 84 to 96°]", "Np2": "6 N at 2.20 Å and 6 Th at 3.65 Å [NpN₆ octahedron, angles 81 to 99°]", "N1": "1 Np at 2.18 Å and 3 Th (1 at 2.43, 1 at 2.45 and 1 at 2.47 Å)", "N2": "1 Np at 2.20 Å and 3 Th (1 at 2.40, 1 at 2.44 and 1 at 2.54 Å)"}, "lowest_mixture_of_other_formulas": [{"formula": "Th3N4", "space_group": "R-3m", "share_of_atoms": 0.525, "formation_energy_eV_per_atom": -1.84, "structure_is_from": "the Materials Project"}, {"formula": "Th2Np2N7", "space_group": "Fd-3m", "share_of_atoms": 0.412, "formation_energy_eV_per_atom": -1.553, "structure_is_from": "Alexandria"}, {"formula": "Np2N3", "space_group": "Ia-3", "share_of_atoms": 0.062, "formation_energy_eV_per_atom": -1.549, "structure_is_from": "the Materials Project"}], "energy_above_that_mixture_meV_per_atom": -50}, "notes_on_the_results": {"notes": ["Through its 6 N, Th shares edges with 4 Th and 2 Np, and corners with 4 Th (Th–N–Th 117 to 124°) and 2 Np. Through its 6 N, each Np shares edges with 6 Th, and corners with 6 Th.", "The relaxed crystal is itself among the listed phases, one from Alexandria.", "The magnetic order is undecided, since the lowest states are too close to rank with confidence.", "The band gap runs from the top of the valence bands at a point near k = (0.08, 0.67, 0.27) in the spin of the positive moments to the bottom of the conduction bands at Γ in the other. The least direct gap within one spin lies at Γ. r²SCAN puts the filled 5f levels of neptunium too high and the empty ones too low, so the real gap may be much wider than r²SCAN's. Here k is in the reciprocal axes of the conventional cell."]}, "run_times": {"relaxation_and_ground_state": ["The learned potential PET-OMat, first guess at the structure, which DFT may not use (20 atoms): 10 s on 4 vCPUs (Intel Xeon).", "r²SCAN single point, 8 runs: from 16 s (20 atoms, 3×3×3 k-mesh, light settings) to 5.0 min (20 atoms, 128 k-points, spin-polarised) on 4 vCPUs, summing to 11 min.", "r²SCAN single point, 11 runs (spin-polarised): from 18 s (40 atoms, 8 k-points, light settings) to 4.4 min (80 atoms, 4 k-points, light settings) on 16 vCPUs, summing to 11 min.", "r²SCAN single point (40 atoms, 64 k-points, spin-polarised): 17 s on one H100 GPU.", "r²SCAN relaxation (20 atoms, 32 k-points, spin-polarised, 7 steps): 7.5 min on 4 vCPUs (Intel Xeon Platinum 8259CL).", "r²SCAN single point with band energies, 3 runs (20 atoms, spin-polarised): from 54 s (3×3×3 k-mesh, bands at 15 k-points) to 2.8 min (128 k-points, bands at 34 k-points) on 4 vCPUs (Intel Xeon 6975P-C), summing to 6.0 min.", "r²SCAN+SOC single point with band energies (20 atoms, 3×3×3 k-mesh, bands at 15 k-points): 4.3 min on 4 vCPUs (AMD EPYC 9R45).", "r²SCAN+SOC single point with band energies (20 atoms, 3×3×3 k-mesh, with a search for the band edges over many further k-points): 11 min on 16 vCPUs (AMD EPYC).", "Together these used 7.6 vCPU-hours and 17 s of an H100."]}}